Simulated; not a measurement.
{"formula": "TiS2", "space_group": "P-3m1", "property": "Bader charges", "method": {"name": "r²SCAN+rVV10, with Bader's analysis of the density", "program": "our DFT code", "known_error": "In our tests on over 100 crystals, our DFT code's and VASP's mean charges of an element differed by 0.01 e in the median, and by about 0.3 e at most, in perchlorates, where our DFT code's match a calculation with all the electrons."}, "notes": ["A Bader charge is not an oxidation state: in a salt it's usually smaller, and in an alloy it also counts how the atoms share the space.", "Our own script averages the atoms' charges, and gives any maximum of the density on a bond between two like atoms of a non-metal or metalloid to those atoms."], "caution": "The crystal's structure or ground state is in some doubt; see the notes after the results.", "structure": {"cell": {"a": 3.411, "c": 5.74}, "sites": [["Ti", "1a", 0, 0, 0], ["S", "2d", "1/3", "2/3", 0.2448]], "relaxed_in": "r²SCAN+rVV10", "starting_structure": "a calculated one from the Alexandria database"}, "values": {"mean_charges_e": {"Ti": 1.86, "S": -0.93}, "mean_basin_volumes_Å3": {"Ti": 8.6, "S": 24.6}}, "ground_state": {"method": "r²SCAN+rVV10", "program": "our DFT code", "energy_above_hull_meV_per_atom": 0, "magnetic_order": "none"}, "notes_on_the_results": {"notes": ["The remaining notes are on the crystal's structure and ground state.", "The crystal's relaxation began in space group C2/m with 6 atoms in the primitive cell, and ended within 0.03 Å of the higher symmetry of space group P-3m1.", "In r²SCAN+rVV10, a gap as narrow as this crystal's is often half the real one, or less."]}, "run_times": {"this_property": ["Our DFT code, r²SCAN+rVV10 single point with Bader charges (3 atoms, 847 k-points): 6 s on 4 vCPUs (AMD EPYC)."]}}